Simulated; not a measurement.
{"formula": "Y2Se", "space_group": "Cmcm", "property": "relaxed structure and formation energy", "method": {"name": "r²SCAN+rVV10", "program": "dft", "known_error": "On compounds with a large volume per atom in our tests, it missed measured formation enthalpies by 0.06 eV per atom and volumes by 1.7% on average. Its competing phases and elements may have used any of our builds. Put on one zero, their energies agreed within 0.13 meV per atom in nine of ten, but about one magnetic run in fifty ended in another state."}, "notes": ["A learned potential took the relaxation's first steps, and DFT finished it. No distortion of lower symmetry was looked for, except any that an order of spins or orbitals brings, so the crystal may be unstable against one.", "The hull is built from a list of measured and predicted phases of these elements, in the same method. Most of those were relaxed by a learned potential and then loosely by DFT, which in a few left the potential's cell as it was.", "In our tests the cohesive energies of 22 transition metals missed by 0.4 eV per atom on average, and a compound carries its elements' errors in proportion.", "The states at the Fermi level are averaged over about 0.1 eV.", "A label such as Y1 counts that element's sites, in the structure's order.", "The formation energy is relative to hcp Y (ferromagnetic in r²SCAN+rVV10, unlike the real metal; the moments lower that metal by about 40 meV per Y atom) and trigonal Se.", "Our list of phases has no other structure of this formula, so none was compared."], "structure": {"cell": {"a": 3.864, "b": 14.848, "c": 5.774}, "sites": [["Y", "4c", 0, 0.0543, 0.25], ["Y", "4c", 0, 0.3394, 0.25], ["Se", "4c", 0, 0.6957, 0.25]], "relaxed_in": "r²SCAN+rVV10", "before_relaxation": {"source": "a calculated one from the Alexandria database", "space_group": "Cmcm", "cell": {"a": 3.882, "b": 14.874, "c": 5.807}, "sites": [["Y", "4c", 0, 0.0546, 0.25], ["Y", "4c", 0, 0.3401, 0.25], ["Se", "4c", 0, 0.6954, 0.25]]}}, "values": {"formation_energy_eV_per_atom": -1.348, "energy_above_hull_meV_per_atom": 13, "cohesive_energy_eV_per_atom": 5.14, "band_gap_eV": 0.0, "states_at_fermi_level_per_eV_per_atom": 0.67, "unenhanced_sommerfeld_coefficient_mJ_per_K2_per_mol_of_atoms": 1.58, "density_g_per_cm3": 5.15, "volume_Å3_per_atom": 27.61, "magnetic_order": "none", "dimensions_of_bonding": 3, "is_polar": false, "nearest_neighbours_Å": {"Y–Se": 2.85}, "neighbours": {"Y1": "2 Se at 2.85 Å (85° apart) and 10 Y (2 at 3.31 and 8 at 3.73 to 3.86 Å)", "Y2": "4 Se (2 at 2.88 and 2 at 2.93 Å) and 8 Y (2 at 3.73, 4 at 3.82 and 2 at 3.86 Å)", "Se": "6 Y (2 at 2.85, 2 at 2.88 and 2 at 2.93 Å) [SeY₆ octahedron, angles 82 to 98°]"}, "lowest_mixture_of_other_formulas": [{"formula": "YSe", "space_group": "Fm-3m", "share_of_atoms": 0.667, "formation_energy_eV_per_atom": -2.041, "structure_is_from": "the Materials Project"}, {"formula": "Y", "share_of_atoms": 0.333}], "energy_above_that_mixture_meV_per_atom": 13}, "notes_on_the_results": {"notes": ["Through its 2 Se, Y1 shares an edge with 1 Y, and corners with 8 Y (Y–Se–Y 82 to 180°). Through its 4 Se, Y2 shares edges with 5 Y, and corners with 10 Y (Y–Se–Y 82 to 180°).", "The relaxed crystal is itself among the listed phases, one from Alexandria.", "No lower state came from starting with parallel or opposed spins. The first, coarse run had moments, which died in the relaxation."]}, "run_times": {"relaxation_and_ground_state": ["The learned potential PET-MAD, first guess at the structure, which DFT may not use (6 atoms): 15 s on 4 vCPUs (Intel Xeon).", "r²SCAN+rVV10 single point, 11 runs: from 5 s (6 atoms, 200 k-points, light settings) to 27 s (6 atoms, 48 k-points, spin-polarised) on 4 vCPUs, summing to 2.4 min.", "r²SCAN+rVV10 single point, 2 runs (12 atoms, spin-polarised, light settings): 9 s (100 k-points) and 29 s (120 k-points) on 16 vCPUs (AMD EPYC).", "r²SCAN+rVV10 relaxation, 2 runs (6 atoms, 240 k-points, spin-polarised, 5 steps): 14 to 21 s each on 16 vCPUs (AMD EPYC).", "r²SCAN+rVV10 single point with band energies (6 atoms, 320 k-points, bands at 235 k-points): 19 s on 4 vCPUs (Intel Xeon 6975P-C).", "Together these used 31 vCPU-minutes."]}}